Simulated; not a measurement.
{"formula": "La5CuBi3", "space_group": "P6_3/mcm", "property": "Bader charges", "method": {"name": "r²SCAN+rVV10, with Bader's analysis of the density", "program": "our DFT code", "known_error": "In our tests on over 100 crystals, our DFT code's and VASP's mean charges of an element differed by 0.01 e in the median, and by about 0.3 e at most, in perchlorates, where our DFT code's match a calculation with all the electrons."}, "notes": ["Sites are numbered by element in the order of the structure's list, and are given only where an element's atoms differ by 0.05 e or more.", "A Bader charge is not an oxidation state: in a salt it's usually smaller, and in an alloy it also counts how the atoms share the space.", "Our own script averages the atoms' charges, and gives any maximum of the density on a bond between two like atoms of a non-metal or metalloid to those atoms.", "Electrons between the atoms, as in an electride, count as an atom's unless the density has a maximum there.", "The values leave out spin–orbit coupling."], "caution": "The crystal's structure or ground state is in some doubt; see the notes after the results.", "values": {"mean_charges_e": {"La": 1.19, "Cu": -1.09, "Bi": -1.61}, "charges_of_unlike_sites_e": {"La1": 1.0, "La2": 1.31}, "mean_basin_volumes_Å3": {"La": 26.1, "Cu": 24.4, "Bi": 41.7}}, "structure": {"cell": {"a": 9.789, "c": 6.744}, "sites": [["La", "4d", "1/3", "2/3", 0], ["La", "6g", 0.2552, 0, 0.25], ["Cu", "2b", 0, 0, 0], ["Bi", "6g", 0.6157, 0, 0.25]], "relaxed_in": "r²SCAN+rVV10", "starting_structure": "a calculated one from the Materials Project"}, "ground_state": {"method": "r²SCAN+rVV10", "program": "our DFT code", "energy_above_hull_meV_per_atom": 29, "magnetic_order": "ferromagnetic"}, "notes_on_the_results": {"notes": ["The remaining notes are on the crystal's structure and ground state.", "DFT often gives a metal weak moments that the real one lacks, so this one's may not be real."]}, "run_times": {"this_property": ["Our DFT code, r²SCAN+rVV10 single point with Bader charges (18 atoms, 200 k-points, spin-polarised): 68 s on 16 vCPUs (AMD EPYC)."]}}